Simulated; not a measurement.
{"formula": "C5H7N3S", "space_group": "P2_1/c", "property": "orbital make-up of the electronic states", "method": {"name": "r²SCAN+rVV10, with Löwdin's projections of the states", "program": "our DFT code", "known_error": "In our tests on 61 crystals, our DFT code and VASP agreed within 0.05 eV on a centre and 1 point on a share nine times in ten, but another choice of orbitals often changes a share by 10 to 60% of itself, and typically moves a centre by 0.1 eV, or by 0.3 for an early metal's d and 0.7 for a metal's p."}, "notes": ["Our DFT code projects the states on free atoms' orbitals, made orthogonal by Löwdin's method, and our own script averages over energy, so counts and shares are approximate.", "A shell's centre is the mean energy of the middle 80% of its filled states, over all its element's atoms, and its marks are the means around their 10% and 90% points. Its count includes its share of the bonds, so a formally empty shell has one too.", "Energies are from the valence-band top, and states are counted down to −12 eV. A shell may have gaps between its marks, so its centre is a mean and needn't be a level. Weight in a distant band can pull a mark far out, and the centre too.", "The shares of the highest filled and the lowest empty state are means over any states that are degenerate with them. Those within 0.3 eV can differ, since a flatter band nearby can outweigh that state.", "The rest of the states lies in shells that aren't named, such as most elements' outer s, or in no orbital, as between the atoms.", "The remaining notes are on the crystal's structure and ground state.", "In a crystal of molecules, the gap in r²SCAN+rVV10 was typically 35 to 45% narrower than by G₀W₀ in our tests."], "caution": "Some of these results are doubtful; see the notes after them.", "structure": {"cell": {"a": 6.804, "b": 12.567, "c": 9.223, "beta": 128.21}, "sites": [["C", "4e", 0.0747, 0.2296, 0.2815], ["C", "4e", 0.25, 0.132, 0.9862], ["C", "4e", 0.3347, 0.5193, 0.1808], ["C", "4e", 0.3437, 0.6347, 0.138], ["C", "4e", 0.4069, 0.529, 0.6864], ["H", "4e", 0.1025, 0.5149, 0.4047], ["H", "4e", 0.1572, 0.6699, 0.0506], ["H", "4e", 0.2331, 0.0263, 0.5522], ["H", "4e", 0.2318, 0.5127, 0.2355], ["H", "4e", 0.318, 0.5362, 0.7525], ["H", "4e", 0.4206, 0.6089, 0.6469], ["H", "4e", 0.4291, 0.6443, 0.0704], ["N", "4e", 0.0553, 0.141, 0.2342], ["N", "4e", 0.0762, 0.1704, 0.8171], ["N", "4e", 0.2417, 0.0298, 0.0149], ["S", "4e", 0.4827, 0.2166, 0.155]], "relaxed_in": "r²SCAN+rVV10", "starting_structure": "a measured one from the Crystallography Open Database"}, "values": {"filled_shells": {"C 2p": {"electrons_per_atom": 2.7, "centre_eV": -5.06, "lower_mark_eV": -9.4, "upper_mark_eV": -2.5}, "H 1s": {"electrons_per_atom": 0.7, "centre_eV": -5.47, "lower_mark_eV": -10.4, "upper_mark_eV": -2.2}, "N 2p": {"electrons_per_atom": 3.7, "centre_eV": -3.86, "lower_mark_eV": -9.7, "upper_mark_eV": -0.3}, "S 3p": {"electrons_per_atom": 4.0, "centre_eV": -2.63, "lower_mark_eV": -7.4, "upper_mark_eV": -0.4}}, "shares_within_0.3_eV_of_the_valence_band_top_percent": {"N 2p": 74, "S 3p": 17, "H 1s": 4, "C 2p": 4, "the rest": 1}, "shares_within_0.3_eV_of_the_conduction_band_bottom_percent": {"C 2p": 48, "N 2p": 31, "S 3p": 8, "H 1s": 4, "the rest": 9}, "shares_of_the_highest_filled_state_percent": {"N 2p": 82, "S 3p": 9, "H 1s": 4, "C 2p": 4, "the rest": 1}, "shares_of_the_lowest_empty_state_percent": {"C 2p": 48, "N 2p": 31, "S 3p": 7, "H 1s": 5, "the rest": 9}}, "ground_state": {"method": "r²SCAN+rVV10", "program": "our DFT code", "energy_above_hull_meV_per_atom": 197, "magnetic_order": "none"}, "notes_on_the_results": {"notes": ["What a shell has below the lowest energy that is counted, as in the 2s bands of N, O and F, is left out, so its count can be short. That limit may run through a band here, so the marks and centres of H 1s may depend on it."]}, "run_times": {"this_property": ["Our DFT code, r²SCAN+rVV10 single point with density of states (64 atoms, 48 k-points, 360-point k-mesh for the density of states): 3.8 min on 16 vCPUs (Intel Xeon)."]}}